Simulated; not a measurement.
{"step": "Al(N(CH3)2)F2* → AlF2* + N(CH3)2*", "face": "Ni₂Al₃(10-11)", "about": "Part of a network of reactions for the thermal atomic layer deposition of Ni2Al3 on itself. The slab was cut from the crystal at rev-vdW-DF2's lattice (a = 4.023, c = 4.895 Å), and is 8.5 Å thick, with its lowest 56% of atoms held and Al outermost. In rev-vdW-DF2 it had the lowest surface energy of 27 endings of 9 low-index faces that aren't polar, each in its smallest cell, at chemical potentials midway between those of the film's equilibria with its two neighbouring solids. In rev-vdW-DF2's tests of this slab with Cl, CO and an adatom, a finer k-mesh than the energies' moved an energy of adsorption by up to 0.01 eV (0.9%), a wider cell (where the site was the same) by 0.01 eV (0.9%), and more held layers by 0.04 eV (2.9%), where the percentages are of those energies' mean size.", "method": "Plane-wave PAW DFT in our DFT code. rev-vdW-DF2 made the structures and vibrations, from starts that learned potentials proposed, and r²SCAN+rVV10, optB88-vdW and RPBE are single points on those structures. optB88-vdW is close kin to rev-vdW-DF2, so their agreement shows little, and RPBE has no dispersion, so it binds large fragments too weakly. A star marks what is adsorbed. Each fragment is alone in its cell on a clean face, where a film that grows is crowded and rough. Energies are electronic, with no zero-point energy unless they say so. The slab is Al60Ni30, with its lowest 50 atoms held, in a cell of 1.21 nm² by 25 Å, with a dipole correction. Its k-mesh is 2×2 shifted for structures and 3×3 for energies, which are extrapolated from a Gaussian smearing of 0.2 eV. Each energy had a search for lower electronic states. rev-vdW-DF2's also tested for a magnet, and the other methods have spin only where it found one. Wavenumbers are with the slab held still, so by the reduced mass the stretch of a bond to one of its atoms is too low, by up to about half where that atom is much the lighter. Reactants and products are each at their lowest found, and apart, from runs that aren't among those timed here. Free molecules and solids were relaxed in rev-vdW-DF2 too, in cells and meshes of their own, and each method has one cutoff for them and the slab. Atoms count as bonded within 1.22 times the sum of their covalent radii plus 0.1 Å, and hollows of different stacking aren't told apart.", "search": "The learned potential PET-MAD began 18 scans and 40 guesses with the bonds half made, and refined the lowest, which it also tried at 24 other places. Another learned potential climbed from 32 copies of the lowest tops. A second search began from a low pose of Al(N(CH3)2)F2* that DFT had relaxed, and DFT also tried pulling that apart. DFT tried 4 of the lowest paths, and a lower one may exist. Moves between sites and conformers are taken to be faster than the step. One calculator jumped between all these structures, which is the likely cause of any warning on its trajectory's energy.", "known_errors": ["Against 15 barriers of small molecules on Ru, Rh, Ir and NiAl, derived from measurements (three are those of functionals that match molecular beams, one of them RPBE), the mean absolute error was 0.41 eV (46% of the mean size) in rev-vdW-DF2, 0.50 (55%) in r²SCAN+rVV10, 0.35 (39%) in optB88-vdW and 0.16 (18%) in RPBE. On average rev-vdW-DF2 put the 7 from the gas 0.56 eV (77%) too low, the 5 splittings on the surface 0.29 eV (31%) too low and the 3 recombinations 0.28 eV (22%) too high. In rev-vdW-DF2, 29 differences between them of over 0.2 eV (0.87 on average) were 58% off, and 86% had the right sign. So rev-vdW-DF2 missed our pass mark (0.2 eV and 25%, with differences under 50% off and 85% right in sign). RPBE met it. Trends between faces are barely tested. No measured case had a halogen, a precursor or a large ligand, or was on Mo or a silicide.", "In all 26 whole reactions that were checked against tabulated enthalpies (of metal halides, carbonyls and RuO₄), all four methods put the way from the gaseous precursor to the film too far uphill, by a mean 1.6 to 1.9 eV a molecule (47% to 57% of the mean size). Their spread doesn't show this error, and how it's shared among the steps is unknown.", "A random 162 steps were searched again on PET-MAD alone, about three times as hard and from another seed. In rev-vdW-DF2 its top was over 0.1 eV lower (about 14% of a typical barrier) in 24, and that much higher in 11. Only 10 of the lower ones were converged saddles that lead to the products, and those were at most 0.5 eV lower.", "As a test of the program alone, VASP made r²SCAN+rVV10 single points on the same structures for 1099 steps of smaller fragments without spin. Its barriers differed from our DFT code's by a mean 0.004 eV (0.6% of their mean size), and by at most 0.03."], "outcome": "The top is a saddle that was converged on DFT's forces, with a negative curvature along its mode. DFT relaxations from its two sides gave the structures before and after it. Those could stop at 0.05 eV/Å, so either may be a shelf and no true minimum.", "top_above_the_reactants_eV": {"rev-vdW-DF2": 1.07, "r²SCAN+rVV10": 1.08, "optB88-vdW": 1.12, "RPBE": 1.07, "range": "0.05 eV, 5% of their mean size (0.05 eV without RPBE)"}, "top_above_the_free_molecule_eV": {"rev-vdW-DF2": -1.83, "r²SCAN+rVV10": -2.06, "optB88-vdW": -1.89, "RPBE": -0.88, "range": "1.18 eV, 71% of their mean size (0.23 eV without RPBE)", "signs": "agree"}, "reaction_energy_eV": {"rev-vdW-DF2": 0.4, "r²SCAN+rVV10": 0.51, "optB88-vdW": 0.45, "RPBE": 0.24, "range": "0.27 eV, 68% of their mean size (0.11 eV without RPBE)", "signs": "agree"}, "rates": {"about": "By transition-state theory, at kT/h over the highest in free energy of the top and the two sides, with no tunnelling, diffusion or count of equivalent paths. Where two fragments meet, a constant is per site, and is to be multiplied by both coverages. The adsorbate's atoms vibrate harmonically on a rigid slab, with imaginary modes and those under 50 cm⁻¹ raised to that, which understates the entropy of what is loosely bound.", "°C": [200, 300, 400], "forward": {"rev-vdW-DF2_zero_point_change_to_the_top_eV": -0.05, "rev-vdW-DF2_prefactor_over_the_top_at_300_°C_per_s": "1.0e+13", "log10_rate_constant_per_s": {"rev-vdW-DF2": [2.1, 4.0, 5.4], "r²SCAN+rVV10": [2.0, 3.9, 5.3], "optB88-vdW": [1.6, 3.6, 5.0], "RPBE": [2.1, 4.1, 5.4], "range": [0.5, 0.5, 0.4], "range_without_RPBE": [0.5, 0.4, 0.4]}}, "backward": {"rev-vdW-DF2_zero_point_change_to_the_top_eV": -0.02, "rev-vdW-DF2_prefactor_over_the_top_at_300_°C_per_s": "3.3e+12", "log10_rate_constant_per_s": {"rev-vdW-DF2": [5.6, 6.8, 7.7], "r²SCAN+rVV10": [6.6, 7.7, 8.4], "optB88-vdW": [5.6, 6.9, 7.7], "RPBE": [3.9, 5.4, 6.5], "range": [2.7, 2.3, 1.9], "range_without_RPBE": [1.0, 0.9, 0.7]}}, "from_the_gas": {"about": "Of an ideal gas that is trapped at every collision, and then either leaves or takes this step, on 15 sites a nm².", "collisions_per_site_and_s_at_10_Pa": [7700.0, 7000.0, 6500.0], "log10_chance_per_collision": {"rev-vdW-DF2": [0.0, 0.0, 0.0], "r²SCAN+rVV10": [0.0, 0.0, 0.0], "optB88-vdW": [0.0, 0.0, 0.0], "RPBE": [0.0, 0.0, 0.0], "range": [0.0, 0.0, 0.0], "range_without_RPBE": [0.0, 0.0, 0.0]}}}, "in_rev-vdW-DF2": {"apart": {"Al(N(CH3)2)F2*": "Al to 3 Al; N to 1 Al; F to 1 Al", "AlF2*": "Al to 3 Al; F to 1 Al", "N(CH3)2*": "N to 2 Al"}, "along_the_path": {"before": {"eV_against_the_top_on_the_structures_mesh": -0.58, "parting_Al1–N6_Å": 2.03, "bonded": "Al to 4 Al; N to 1 Al; F to 1 Al"}, "top": {"eV_against_the_top_on_the_structures_mesh": 0.0, "parting_Al1–N6_Å": 2.89, "bonded": "Al to 4 Al; N to 1 Al; F to 1 Al"}, "after": {"eV_against_the_top_on_the_structures_mesh": -0.43, "parting_Al1–N6_Å": 3.53, "bonded": "Al to 4 Al; N to 2 Al; F to 1 Al"}}, "at_the_top": {"bonds_to_the_slab_Å": {"Al1–Al(s)": [2.67, 2.75, 2.75, 2.77], "N6–Al(s)": [1.9], "F11–Al(s)": [1.84]}, "own_bonds_Å": {"C2–N6": 1.47, "N6–C7": 1.46, "Al1–F11": 1.88, "Al1–F12": 1.68}, "bader_charge_e": -1.49, "bader_charges_e": {"Al1": 1.14, "C2": 0.31, "N6": -1.39, "C7": 0.32, "F11": -0.97, "F12": -0.88}, "work_function_eV": {"clean": 3.87, "with_it": 4.25}, "largest_move_of_a_slab_atom_Å": 0.41, "wavenumbers_cm-1": "121i 78 93 114 127 145 166 170 187 211 220 246 270 284 356 445 485 776 919 1026 1062 1113 1115 1208 1376 1390 1398 1417 1435 1459 2845 2867 2901 2925 2930 2956", "structure_Å": "Al1 0.00 0.00 1.98; C2 0.14 -3.18 2.80; H3 -0.01 -4.23 3.12; H4 0.24 -2.57 3.72; H5 1.10 -3.11 2.26; N6 -0.97 -2.73 1.96; C7 -2.20 -2.76 2.74; H8 -2.12 -2.14 3.65; H9 -2.46 -3.80 3.05; H10 -3.05 -2.36 2.16; F11 0.99 1.60 1.94; F12 -0.15 -0.23 3.63; Al(s) -1.69 0.85 0.10; Al(s) 1.62 -1.07 0.03; Al(s) 1.05 1.70 0.10; Al(s) -1.00 -1.92 0.24"}}, "notes": ["No barrier was sought between the gas and its adsorbed state."], "run_times": ["a search for a fragment's poses with the learned potential PET-MAD (102 atoms): 985 s on 16 vCPUs (Intel Xeon).", "a search for a step's saddles with the learned potential PET-MAD, 2 runs (102 atoms): 1,158 to 1,710 s each on 16 vCPUs (AMD EPYC).", "rev-vdW-DF2 search for a saddle and its ends in our DFT code, with the learned potential PET-MAD choosing the steps, 4 runs (102 atoms): 438 to 1,774 s each on 16 vCPUs (AMD EPYC, Intel Xeon).", "rev-vdW-DF2 relaxation of a slab in our DFT code (90 atoms): 31 s on 16 vCPUs (AMD EPYC).", "rev-vdW-DF2 single point on a slab in our DFT code, with a search for lower electronic states, 3 runs (90 to 102 atoms): 43 to 650 s each on 16 vCPUs (Intel Xeon).", "r²SCAN+rVV10 single point on a slab in our DFT code, with a search for lower electronic states, 2 runs (90 to 102 atoms): 135 to 149 s each on 16 vCPUs (AMD EPYC, Intel Xeon).", "optB88-vdW single point on a slab in our DFT code, with a search for lower electronic states, 2 runs (90 to 102 atoms): 32 to 101 s each on 16 vCPUs (AMD EPYC).", "RPBE single point on a slab in our DFT code, with a search for lower electronic states, 2 runs (90 to 102 atoms): 34 to 42 s each on 16 vCPUs (AMD EPYC).", "searches for saddles and their ends with a learned potential, and not DFT (102 atoms): 23 s on one shared H100.", "rev-vdW-DF2 force constants of an adsorbate by finite differences in our DFT code, 2 runs (102 atoms): 648 to 859 s each on 16 vCPUs (AMD EPYC, Intel Xeon)."]}